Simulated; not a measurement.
{"reaction": "TaCl4(OAc) → TaCl4 + OAc", "what": "Loss of OAc from (acetato)tetrachlorotantalum as a radical, in the gas", "ligands": {"OAc": "acetato"}, "about": "Each species is calculated as one uncharged molecule in vacuum, in its lowest form found, whatever its form in a real solid, liquid or vapour. Molecules are chosen to fill series, and some have never been made.", "series": ["Loss of X from TaCl4X as a radical, in the gas"], "method": {"program": "The DFT code, in Gaussian basis sets, with all electrons and scalar relativity (X2C).", "structures": "Shapes, conformers and spins were searched with the learned potential OrbMol-v2. The lowest few of each spin were then relaxed in PBE0-D3(BJ), which also gave the harmonic vibrations. That used x2c-TZVPPall on C and H, and the energies' basis on other atoms.", "energies": "Single points on those structures, each with a search for lower electronic states, in x2c-TZVPPall (quadruple zeta from K on) with added diffuse functions, and with no counterpoise correction. Open shells are unrestricted, and so is a singlet where that lowers it. Each species has the spin that is lowest in ωB97M-V, which is the main method. ωB97M(2) is a double hybrid. Its second-order term can fail badly for a partly filled d shell, above all in the first row.", "CCSD(T)": "On restricted Hartree–Fock orbitals, in x2c-TZVPPall, plus MP2's change on going to x2c-QZVPPall with added diffuse functions. Hf to Hg instead have cc-pwCVTZ-PP and cc-pwCVQZ-PP, with core potentials. The valence is correlated, with any shells just under it, and the rest is frozen. It isn't extrapolated to a complete basis. Where CCSD(T)'s reference wasn't Hartree–Fock's lowest determinant, both runs of MP2 kept that reference, by maximum overlap. ", "thermal_terms": "An ideal gas at 1 bar, of rigid rotors with PBE0-D3(BJ)'s unscaled harmonic vibrations. The entropy of modes under about 100 cm⁻¹ is damped by Grimme's formula. Only one conformer counts, so entropies and free energies of floppy molecules are rough. All the methods share these terms, and the spin–orbit shift.", "charges_and_bond_orders": "Intrinsic charges and spin populations come from the DFT code's own form of intrinsic atomic orbitals, and bond orders are Wiberg–Mayer indices in similar orbitals.", "spin_orbit_coupling": "Its shift is that of self-consistent two-component PBE0, in a triple-zeta basis with spin–orbit core potentials on heavy atoms. A light degenerate radical has its first-order lowering instead, and a free F, Cl or Br atom has its hydride's shift plus that lowering (an atom's from the DFT code's built-in PBE atom)."}, "check_against_measurements": "This reaction counts as unchecked, as the check had too few cases like it. On 30 measured transition metals' bond enthalpies (nearly all to F, Cl or methyl, and none of them to Zr or Hf), ωB97M-V is off by a mean of 18 kJ/mol (4.8%), and passes the marks that were set beforehand.", "check_of_the_search": "Of 139 random reactions that were searched again, with 2.5 times the effort and other random starts, 0 of 263 species and 2 of 32 saddles came out over 4 kJ/mol lower. The largest fall in a barrier was 41 kJ/mol (13%). The reaction enthalpies moved by a mean of 0.1 kJ/mol (0.04%). That leaves out 1 whose repeat hadn't ended.", "doubts": ["Some of these results are doubtful; see the notes after them."], "products_less_reactants": {"enthalpy_at_298_K_kJ_per_mol": {"ωB97M-V": 412.8, "PBE0-D3(BJ)": 393.9, "r²SCAN-D4": 392.3, "ωB97M(2)": 424.6, "CCSD(T)": 426.6}, "agreement": "The 5 values agree on its sign. They span 34 kJ/mol, or 8% of ωB97M-V's.", "its_parts_kJ_per_mol": {"ωB97M-V electronic energy": 426.8, "spin–orbit shift": -3.4, "PBE0-D3(BJ) zero-point energy": -12.1, "heating to 298 K": 1.5}, "PBE0-D3(BJ)_entropy_at_298_K_J_per_mol_K": 198, "ωB97M-V_Gibbs_energy_at_1_bar_kJ_per_mol": {"298 K": 354, "500 K": 313, "700 K": 274}, "D3(BJ)_dispersion's_part_of_PBE0's_value_kJ_per_mol": 15.4}, "the_broken_bond_in_PBE0-D3(BJ)": {"ligand": "OAc", "binds": "by 2 of its 2 possible donor atoms", "distances_Å": {"Ta–O": [2.137, 2.141]}, "sum_of_those_bonds'_orders": 0.9, "ligand's_intrinsic_charge_e": -0.34, "ligand's_Bader_charge_e": -0.61, "electronic_energy_to_part_the_unrelaxed_fragments_kJ_per_mol": 487, "their_relaxation_afterwards_kJ_per_mol": {"the rest": -73, "the ligand": -6}}, "ceilings_on_the_rate": {"method": "A rough ceiling, as no path was searched: the equilibrium constant, times the rate at which the two products would rejoin if every collision of hard spheres 5 Å across did so, and at most kT/h. A barrier to rejoining, a change of spin or the need to line up makes the real rate lower, perhaps by powers of ten. It's the forward rate alone, in the high-pressure limit, so a small molecule at a reactor's pressure can be far slower, and a surface far faster. The rates aren't checked against measurements, and an error of 10 kJ/mol changes one 8-fold at 300 °C. The methods share their entropies, whose error can be tenfold too, and isn't in the spread.", "200 °C": {"log10_of_the_rate_per_s": {"ωB97M-V": -25.5, "PBE0-D3(BJ)": -23.4, "r²SCAN-D4": -23.2, "ωB97M(2)": -26.8, "CCSD(T)": -27.0}, "spread_across_methods_in_powers_of_ten": 3.8, "in_ωB97M-V": {"set_by": "the products' parting", "ΔH_kJ_per_mol": 411, "log10_of_the_prefactor_of_exp(−ΔH/RT)_per_s": 19.9}}, "300 °C": {"log10_of_the_rate_per_s": {"ωB97M-V": -17.6, "PBE0-D3(BJ)": -15.8, "r²SCAN-D4": -15.7, "ωB97M(2)": -18.6, "CCSD(T)": -18.8}, "spread_across_methods_in_powers_of_ten": 3.1, "in_ωB97M-V": {"set_by": "the products' parting", "ΔH_kJ_per_mol": 410, "log10_of_the_prefactor_of_exp(−ΔH/RT)_per_s": 19.8}}, "400 °C": {"log10_of_the_rate_per_s": {"ωB97M-V": -12.0, "PBE0-D3(BJ)": -10.6, "r²SCAN-D4": -10.4, "ωB97M(2)": -12.9, "CCSD(T)": -13.1}, "spread_across_methods_in_powers_of_ten": 2.7, "in_ωB97M-V": {"set_by": "the products' parting", "ΔH_kJ_per_mol": 409, "log10_of_the_prefactor_of_exp(−ΔH/RT)_per_s": 19.7}}}, "species": [{"species": "TaCl4(OAc)", "name": "(acetato)tetrachlorotantalum", "formula": "C2H3Cl4O2Ta", "spin": "singlet", "starts_relaxed": {"by the learned potential": 24, "by DFT, until clearly higher": 1}, "in_PBE0-D3(BJ)": {"bonds_to_the_centre": [{"ligand": "Cl", "count": 2, "distances_Å": {"Ta–Cl": 2.319}, "bond_order": 0.93, "relaxed_force_constant_N_per_m": 218, "ligand's_intrinsic_charge_e": -0.32}, {"ligand": "Cl", "count": 2, "distances_Å": {"Ta–Cl": 2.269}, "bond_order": 1.08, "relaxed_force_constant_N_per_m": 263, "ligand's_intrinsic_charge_e": -0.24}, {"ligand": "OAc", "count": 1, "binds": "by 2 of its 2 possible donor atoms", "distances_Å": {"Ta–O": [2.137, 2.141]}, "sum_of_those_bonds'_orders": 0.9, "ligand's_intrinsic_charge_e": -0.34}], "angles_degrees": {"Cl–Ta–Cl": [93, 109, 170], "Cl–Ta–O": [86, 95, 96, 156], "O–Ta–O": [60]}, "centre's_charge_e": {"intrinsic": 1.47, "Bader": 2.76}, "dipole_moment_D": 3.4, "highest_filled_level_eV": -8.89, "orbital_gap_eV": 5.48, "zero_point_energy_kJ_per_mol": 149.7, "entropy_at_298_K_J_per_mol_K": 469, "strongest_harmonic_infrared_bands_[cm⁻¹,km/mol]": [[366, 233], [399, 144], [736, 121], [1437, 52], [1558, 502]], "atoms_Å": "Ta 0.000 0.000 0.000; Cl 0.116 2.258 0.517; Cl 0.165 0.386 -2.230; Cl -0.458 -2.251 -0.301; Cl 2.074 -0.411 0.824; O -1.007 -0.209 1.878; C -2.135 0.040 1.352; C -3.379 0.111 2.146; O -2.120 0.255 0.100; H -4.228 -0.200 1.541; H -3.530 1.154 2.436; H -3.289 -0.490 3.047"}}, {"species": "TaCl4", "name": "tantalum tetrachloride", "formula": "Cl4Ta", "spin": "doublet", "⟨S²⟩_in_ωB97M-V": 0.752, "starts_relaxed": {"by the learned potential": 16, "by DFT, until clearly higher": 5}, "in_PBE0-D3(BJ)": {"bonds_to_the_centre": [{"ligand": "Cl", "count": 4, "distances_Å": {"Ta–Cl": 2.266}, "bond_order": 1.06, "relaxed_force_constant_N_per_m": 278, "ligand's_intrinsic_charge_e": -0.29}], "angles_degrees": {"Cl–Ta–Cl": [103, 124]}, "centre's_charge_e": {"intrinsic": 1.15, "Bader": 2.23}, "centre's_intrinsic_spin_population": 0.91, "dipole_moment_D": 0.0, "highest_filled_level_eV": -5.84, "orbital_gap_eV": 2.72, "zero_point_energy_kJ_per_mol": 12.6, "entropy_at_298_K_J_per_mol_K": 382, "strongest_harmonic_infrared_bands_[cm⁻¹,km/mol]": [[107, 7], [392, 58], [406, 204]], "atoms_Å": "Ta 0.000 0.000 0.000; Cl 0.661 -1.938 -0.971; Cl 1.082 1.975 -0.246; Cl 0.254 -0.437 2.209; Cl -1.998 0.399 -0.992"}}, {"species": "OAc", "name": "the neutral radical of the acetato ligand", "formula": "C2H3O2", "smiles": "CC([O])=O", "spin": "doublet", "⟨S²⟩_in_ωB97M-V": 0.757}], "notes_on_the_results": {"doubts": ["The DFT code warned of OAc in CCSD(T) (other roots, reference not lowest), so that method's value is less sure."]}, "run_times": ["search over shapes, conformers and spins, with the learned potential OrbMol-v2, 3 runs (5 to 12 atoms): 19 to 67 s each on 4 vCPUs (AMD EPYC).", "PBE0-D3(BJ) relaxations and vibrations, in the DFT code (12 atoms): 535 s on 8 vCPUs (AMD EPYC).", "single points in four functionals, with PBE0's charges and bond orders, in the DFT code (12 atoms): 174 s on 8 vCPUs (AMD EPYC).", "PBE0-D3(BJ) relaxations and vibrations, in the DFT code, 2 runs (5 to 7 atoms): 73 to 1,761 s each on 4 vCPUs (AMD EPYC).", "single points in four functionals, with PBE0's charges and bond orders, in the DFT code, 2 runs (5 to 7 atoms): 21 to 140 s each on 4 vCPUs (AMD EPYC).", "PBE0 single points without and with spin–orbit coupling, in the DFT code (12 atoms): 24 s on 8 vCPUs (AMD EPYC).", "CCSD(T) in a triple-zeta basis, and MP2 in a quadruple-zeta one, in the DFT code, 2 runs (5 to 12 atoms): 214 to 734 s each on 16 vCPUs (AMD EPYC).", "PBE0 single points without and with spin–orbit coupling, in the DFT code, 2 runs (5 to 7 atoms): 17 to 47 s each on 4 vCPUs (AMD EPYC).", "CCSD(T) in a triple-zeta basis, and MP2 in a quadruple-zeta one, in the DFT code, 2 runs (7 atoms): 58 to 77 s each on 8 vCPUs (AMD EPYC, Intel Xeon).", "PBE0-D3(BJ) single points of the two unrelaxed fragments, in the DFT code (5 atoms): 26 s on 4 vCPUs (AMD EPYC)."]}